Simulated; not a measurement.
{"formula": "CdCr2O4", "space_group": "Fd-3m", "property": "relaxed structure and ground state", "method": {"name": "SCAN", "program": "VASP 6.6.1", "in_general": "The crystal is relaxed with density functional theory in VASP, a plane-wave PAW code, using SCAN, a meta-GGA functional, with spin. DFT starts from a learned potential's guess (PET-MAD or PET-OMat) where that lies near the starting structure, and from the starting structure too where the guess goes far. A few collinear magnetic orders are tried wherever a moment survives, and the relaxation keeps the starting symmetry unless such an order lowers it. All this is at 0 K, for perfectly ordered crystals, without zero-point energy, spin–orbit coupling, a Hubbard U or long-range dispersion forces. VASP gives the energies, forces and stresses, and our own optimiser moves the atoms and the cell, with the stress corrected for the finite cutoff."}, "structure": {"origin_choice": 2, "cell": {"a": 8.592}, "sites": [["Cd", "8a", 0.125, 0.125, 0.125], ["Cr", "16d", 0.5, 0.5, 0.5], ["O", "32e", 0.2684, 0.2684, 0.2684]], "relaxed_in": "SCAN", "starting_structure": "a measured one from the Crystallography Open Database", "before_relaxation": {"space_group": "Fd-3m", "origin_choice": 2, "cell": {"a": 8.596}, "sites": [["Cd", "8a", 0.125, 0.125, 0.125], ["Cr", "16d", 0.5, 0.5, 0.5], ["O", "32e", 0.2646, 0.2646, 0.2646]]}}, "values": {"volume_Å3_per_atom": 11.33, "density_g_per_cm3": 5.87, "formation_energy_eV_per_atom": -2.2, "band_gap_eV": 2.42, "least_direct_gap_eV": 2.61, "magnetic_order": "antiferromagnetic", "net_spin_moment_μB_per_formula_unit": 0.0, "largest_atomic_spin_moment_μB": 2.41}, "measured": ["Measured at an unlisted temperature: a = 8.596 Å (Raccah et al., Journal of Applied Physics, 1966; COD 9012052). The relaxed volume is 0.1% smaller. In the measured cell, the relaxed fractional coordinates put every atom within 0.06 Å of its measured place."], "notes_on_the_results": {"notes": ["Relaxed CdCr₂O₄: space group Fd-3m, 14 atoms in the primitive cell, 11.33 Å³ per atom, 5.87 g/cm³", "Neighbours: Cd has 4 O at 2.13 Å [CdO₄ tetrahedron]. Cr has 6 O at 2.00 Å [CrO₆ octahedron, angles 81 to 99°]. O has 3 Cr at 2.00 Å and 1 Cd at 2.13 Å. The shortest Cr–Cr distance is 3.04 Å, Cd–Cr 3.56 Å and Cd–Cd 3.72 Å.", "Formation energy: −2.200 eV per atom, from hcp Cd (space group P6_3/mmc), antiferromagnetic bcc Cr (space group Im-3m) and O₂ molecules.", "Magnetism: antiferromagnetic, with no net moment. Spins are opposed in 2/3 of the Cr–Cr pairs at 3.04 Å. The spins form (210) layers 1.0 Å apart, two up and two down. The moments within atomic spheres, whose radii are about 0.4 of each atom's shortest bond and so grow with it, are Cr ±2.41 μB.", "This is the lowest state found from six collinear starts. On the structure relaxed from parallel spins, rougher runs with fewer k-points give the states these energies in meV per Cr, by the share of Cr–Cr pairs that are opposed: this order (2/3 at 3.04 Å and 1/3 at 5.27 Å), −5.1; 1/3 at 3.04 Å and 2/3 at 5.27 Å, −3.2; 2/3 at 3.04 Å and 2/3 at 5.27 Å, −2.2; half at 3.04 Å and half at 5.27 Å, −1.7; parallel, 0. With each relaxed and with the full k-points, this state lies 5.5 meV per Cr below parallel spins. The list leaves out the state without moments, which lies at +2696.", "This order strains the crystal by up to 0.2%, which is averaged out in the structure above.", "Band gap (SCAN): 2.42 eV, indirect. The least direct gap is 2.61 eV. That is in the zone of the magnetic cell, which is twice as large as the crystal's primitive cell and folds its bands."]}, "run_times": {"this_calculation": ["VASP, SCAN single point, 8 runs (light settings): from 3.6 min (14 atoms, 3×3×3 k-mesh) to 23 min (28 atoms, 16 k-points, spin-polarised) on 4 vCPUs (AMD EPYC), summing to 76 min.", "VASP, SCAN single point, 3 runs (spin-polarised): from 4.6 min (14 atoms, 128 k-points) to 16 min (28 atoms, 64 k-points) on 16 vCPUs (AMD EPYC), summing to 26 min.", "The learned potential PET-OMat, finite-difference Hessian to precondition DFT's relaxation, 3 runs: from 6 s to 6 s (both of those: 14 atoms) on 4 vCPUs (AMD EPYC), summing to 18 s.", "VASP, SCAN relaxation, 3 runs (3×3×3 k-mesh, spin-polarised, 3 steps): from 6.3 min (14 atoms) to 22 min (28 atoms) on 16 vCPUs, summing to 39 min.", "VASP, SCAN single point with band energies (28 atoms, 64 k-points, bands at 98 k-points, spin-polarised): 69 min on 16 vCPUs (AMD EPYC).", "Together these used 41 vCPU-hours."]}}